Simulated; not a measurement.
{"formula": "SrAl2O4", "space_group": "P2_1", "property": "relaxed structure and ground state", "method": {"name": "SCAN", "program": "VASP 6.6.1", "in_general": "The crystal is relaxed with density functional theory in VASP, a plane-wave PAW code, using SCAN, a meta-GGA functional, with spin. DFT starts from a learned potential's guess (PET-MAD or PET-OMat) where that lies near the starting structure, and from the starting structure too where the guess goes far. A few collinear magnetic orders are tried wherever a moment survives, and the relaxation keeps the starting symmetry unless such an order lowers it. All this is at 0 K, for perfectly ordered crystals, without zero-point energy, spin–orbit coupling, a Hubbard U or long-range dispersion forces. VASP gives the energies, forces and stresses, and our own optimiser moves the atoms and the cell, with the stress corrected for the finite cutoff."}, "structure": {"cell": {"a": 5.155, "b": 8.776, "c": 8.419, "beta": 93.6}, "sites": [["Sr", "2a", 0.1987, 0, 0.0315], ["Sr", "2a", 0.2514, 0.9921, 0.4901], ["Al", "2a", 0.1989, 0.3231, 0.3204], ["Al", "2a", 0.2231, 0.3253, 0.7088], ["Al", "2a", 0.2704, 0.6549, 0.1998], ["Al", "2a", 0.2892, 0.6627, 0.8097], ["O", "2a", 0.0628, 0.2, 0.8303], ["O", "2a", 0.1007, 0.8295, 0.7925], ["O", "2a", 0.1015, 0.5103, 0.7315], ["O", "2a", 0.1187, 0.2741, 0.5138], ["O", "2a", 0.3434, 0.503, 0.3289], ["O", "2a", 0.3531, 0.6059, 0.0081], ["O", "2a", 0.4066, 0.1771, 0.2677], ["O", "2a", 0.4359, 0.8228, 0.2631]], "relaxed_in": "SCAN", "starting_structure": "a measured one from the Crystallography Open Database", "before_relaxation": {"space_group": "P2_1", "cell": {"a": 5.163, "b": 8.816, "c": 8.447, "beta": 93.42}, "sites": [["Sr", "2a", 0.202, 0, 0.0292], ["Sr", "2a", 0.2507, 0.9929, 0.4905], ["Al", "2a", 0.2025, 0.3222, 0.3191], ["Al", "2a", 0.2236, 0.3244, 0.7087], ["Al", "2a", 0.2713, 0.6535, 0.2003], ["Al", "2a", 0.2842, 0.6615, 0.8105], ["O", "2a", 0.064, 0.1959, 0.826], ["O", "2a", 0.094, 0.8239, 0.794], ["O", "2a", 0.102, 0.5089, 0.735], ["O", "2a", 0.124, 0.2739, 0.513], ["O", "2a", 0.345, 0.4999, 0.327], ["O", "2a", 0.349, 0.6049, 0.01], ["O", "2a", 0.411, 0.1769, 0.264], ["O", "2a", 0.436, 0.8189, 0.265]]}}, "values": {"volume_Å3_per_atom": 13.58, "density_g_per_cm3": 3.59, "formation_energy_eV_per_atom": -3.357, "band_gap_eV": 4.83, "least_direct_gap_eV": 4.91, "magnetic_order": "none"}, "measured": ["Measured at an unlisted temperature: a = 5.163 Å, b = 8.816 Å, c = 8.447 Å and β = 93.42° (Zeitschrift für anorganische und allgemeine Chemie, 1981; COD 2002284). The relaxed volume is 1.0% smaller. In the measured cell, the relaxed fractional coordinates put every atom within 0.06 Å of its measured place."], "notes_on_the_results": {"notes": ["Relaxed SrAl₂O₄: space group P2_1, 28 atoms in the primitive cell, 13.58 Å³ per atom, 3.59 g/cm³", "Neighbours: Sr1 has 8 O at 2.51 to 3.21 Å and 4 Al at 3.22 to 3.35 Å [2 more O at 3.56 to 3.64 Å]. Sr2 has 7 O (6 at 2.51 to 2.70 and 1 at 3.06 Å) [2 more O at 3.51 to 3.58 Å]. Al1, Al2, Al3 and Al4 have 4 O at 1.74 to 1.77 Å [AlO₄ tetrahedron, angles 102 to 115°]. O1, O2 and O6 have 2 Al at 1.74 to 1.77 Å (119 to 140° apart) and 2 Sr (1 at 2.51 to 2.53 and 1 at 2.99 to 3.21 Å). O3, O4, O7 and O8 have 2 Al at 1.74 to 1.77 Å (121 to 137° apart) and 2 Sr at 2.53 to 2.72 Å. O5 has 2 Al at 1.75 Å (126° apart) and 1 Sr at 2.51 Å. The shortest Al–Al distance is 3.03 Å and Sr–Sr 3.85 Å.", "Formation energy: −3.357 eV per atom, from fcc Sr (space group Fm-3m, ferromagnetic in SCAN, unlike the real metal), fcc Al (space group Fm-3m) and O₂ molecules.", "Magnetism: no moments survive from a start with parallel spins.", "Band gap (SCAN): 4.83 eV, indirect, from the zone-boundary point k = (0.5, 0, 0) to Γ. The least direct gap is 4.91 eV, at Γ. Here k is in the reciprocal axes of the conventional cell."]}, "run_times": {"this_calculation": ["The learned potential PET-MAD, first guess at the structure, which DFT may not use (28 atoms): 14 s on 4 vCPUs (Intel Xeon).", "VASP, SCAN single point (28 atoms, 12 k-points, spin-polarised, light settings): 9.2 min on 4 vCPUs (AMD EPYC).", "VASP, SCAN single point (28 atoms, 60 k-points): 5.5 min on 16 vCPUs (AMD EPYC).", "The learned potential PET-OMat, finite-difference Hessian to precondition DFT's relaxation (28 atoms): 14 s on 4 vCPUs (Intel Xeon).", "VASP, SCAN relaxation (28 atoms, 12 k-points, 7 steps): 13 min on 16 vCPUs (AMD EPYC).", "VASP, SCAN single point with band energies (28 atoms, 24 k-points, bands at 87 k-points): 14 min on 16 vCPUs (AMD EPYC).", "Together these used 9.2 vCPU-hours."]}}